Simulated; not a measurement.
{"formula": "CuAuF6", "space_group": "R-3", "property": "relaxed structure and formation energy", "method": {"name": "r²SCAN", "program": "our DFT code", "known_error": "On oxides and halides in our tests, it missed measured formation enthalpies by 0.07 eV per atom and volumes by 1% on average. Its competing phases and elements may have used any of our builds. Put on one zero, their energies agreed within 0.13 meV per atom in nine of ten, but about one magnetic run in fifty ended in another state."}, "notes": ["The values with spin–orbit coupling rest on a further run, with no atom moved and the spins started along c. All the others leave it out. In our tests on six compounds, our DFT code and VASP differed by 0.01 eV per atom on average in the coupling's effect on the formation energy.", "The hull is built from a list of measured and predicted phases of these elements, in the same method. Most of those were relaxed by a learned potential and then loosely by DFT, which in a few left the potential's cell as it was.", "In our tests the cohesive energies of 22 transition metals missed by 0.4 eV per atom on average, and a compound carries its elements' errors in proportion.", "The formation energy is relative to fcc Cu, fcc Au and F₂ molecules.", "Our list of phases has no other structure of this formula, so none was compared.", "r²SCAN can choose the wrong magnetic order, or give one to a crystal that really has none."], "caution": "Some of these results are doubtful; see the notes after them.", "values": {"formation_energy_eV_per_atom": -1.366, "energy_above_hull_meV_per_atom": 41, "cohesive_energy_eV_per_atom": 2.94, "band_gap_eV": 0.3, "gap_is_direct": false, "least_direct_gap_eV": 0.43, "density_g_per_cm3": 5.96, "volume_Å3_per_atom": 13.04, "magnetic_order": "ferrimagnetic", "kind_of_order_is_decided_in_this_method": true, "net_moment_μB_per_formula_unit": 0.0, "formation_energy_with_spin_orbit_eV_per_atom": -1.386, "band_gap_with_spin_orbit_eV": 0.24, "dimensions_of_bonding": 3, "is_polar": false, "nearest_neighbours_Å": {"Cu–F": 1.91, "Au–F": 2.05}, "neighbours": {"Cu": "6 F at 1.91 Å [CuF₆ octahedron]", "Au": "6 F at 2.05 Å [AuF₆ octahedron]", "F": "1 Cu at 1.91 Å and 1 Au at 2.05 Å (Cu–F–Au 142°)"}, "shortest_distances_of_other_pairs_Å": {"Cu–Au": 3.74}, "lowest_mixture_of_other_formulas": [{"formula": "AuF3", "space_group": "P6_122", "share_of_atoms": 0.5, "formation_energy_eV_per_atom": -1.152, "structure_is_from": "the Materials Project"}, {"formula": "CuF3", "space_group": "R-3c", "share_of_atoms": 0.5, "formation_energy_eV_per_atom": -1.662, "structure_is_from": "our own calculations"}], "energy_above_that_mixture_meV_per_atom": 41}, "structure": {"cell": {"a": 5.113, "c": 13.816}, "sites": [["Cu", "3a", 0, 0, 0], ["Au", "3b", 0, 0, 0.5], ["F", "18f", 0.0136, 0.3806, 0.7467]], "relaxed_in": "r²SCAN", "before_relaxation": {"source": "a calculated one from the Open Quantum Materials Database", "space_group": "R-3", "cell": {"a": 4.994, "c": 13.613}, "sites": [["Cu", "3a", 0, 0, 0], ["Au", "3b", 0, 0, 0.5], ["F", "18f", 0.006, 0.355, 0.7482]]}}, "notes_on_the_results": {"notes": ["DFT reaches this structure both by itself and after a learned potential has taken the relaxation's first steps. No distortion of lower symmetry was looked for, except any that an order of spins or orbitals brings, so the crystal may be unstable against one.", "Through its 6 F, Cu shares corners with 6 Au. Through its 6 F, Au shares corners with 6 Cu.", "The relaxed crystal is itself among the listed phases, one from OQMD.", "The band gap is indirect, from the zone-boundary point k = (0.5, 0, 0.5) to a point near k = (0.36, −0.33, 0.79). Both edges of the gap belong to the spin of the negative moments. The least direct gap within one spin lies at the zone-boundary point k = (0.5, 0, 0.5). Here k is in the reciprocal axes of the conventional cell.", "Spin–orbit coupling changes the gap by at most a third, and on average narrows the direct gaps by under a third of the least one, so the bands are taken not to be inverted by it.", "Without a U, the gap in r²SCAN of a compound with moments on an open d shell can be several times too narrow."]}, "run_times": {"relaxation_and_ground_state": ["The learned potential PET-MAD, first guess at the structure, which DFT may not use (8 atoms): 12 s on 4 vCPUs (AMD EPYC).", "Our DFT code, r²SCAN single point, 5 runs (spin-polarised): from 12 s (8 atoms, 98 k-points) to 34 s (8 atoms, 6×6×6 k-mesh, light settings) on 4 vCPUs (AMD EPYC), summing to 1.8 min.", "Our DFT code, r²SCAN single point, 2 runs (16 atoms, spin-polarised, light settings): 20 s (64 k-points) and 48 s (108 k-points) on 16 vCPUs (AMD EPYC).", "Our DFT code, r²SCAN relaxation, 3 runs (8 atoms): from 7 s (98 k-points, 2 steps) to 16 s (196 k-points, 7 steps) on 4 vCPUs (AMD EPYC), summing to 36 s.", "Our DFT code, r²SCAN relaxation, 4 runs (8 atoms, spin-polarised): from 7 s (6×6×6 k-mesh, 3 steps) to 13 s (432 k-points, 8 steps) on 16 vCPUs (AMD EPYC), summing to 42 s.", "Our DFT code, r²SCAN single point, 14 runs: from 6 s (8 atoms, 5×5×5 k-mesh, light settings) to 24 s (16 atoms, 108 k-points, spin-polarised, light settings) on 4 vCPUs (AMD EPYC), summing to 2.4 min.", "Our DFT code, r²SCAN single point, 3 runs (16 atoms, spin-polarised, light settings): from 9 s to 13 s (both of those: 108 k-points) on 16 vCPUs (AMD EPYC), summing to 33 s.", "Our DFT code, r²SCAN single point with band energies, 2 runs (8 atoms, 432 k-points, spin-polarised): 9 s (bands at 57 k-points) and 12 s (bands at 248 k-points) on 16 vCPUs (AMD EPYC).", "Our DFT code, r²SCAN single point with band energies, 3 runs (8 atoms, spin-polarised): from 9 s (5×5×5 k-mesh, bands at 17 k-points) to 20 s (432 k-points, bands at 15 k-points) on 4 vCPUs (AMD EPYC), summing to 48 s.", "Our DFT code, r²SCAN+SOC single point with band energies, 2 runs (8 atoms, 5×5×5 k-mesh): 28 s (bands at 17 k-points) and 85 s (with a search for the band edges over many further k-points) on 16 vCPUs (AMD EPYC).", "Together these used 97 vCPU-minutes."]}}